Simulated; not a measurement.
{"title": "P in place of C, by its depth in diamond(001)-2×1", "sort": "surface segregation", "process": "epitaxy on diamond from the vapour, or its doping, pretreatment or contamination", "equation": "P (deep) + C (shallow) → P (shallow) + C (deep)", "surface": "diamond(001)-2×1: rows of dimers, eight to a cell. It is clean.", "series": [{"series": "surface segregation, as the crystal changes (dopant: P; face: (001)-2×1; cover: none)", "what_changes": "the crystal", "here": "diamond"}, {"series": "surface segregation, as the cover changes (dopant: P; crystal: diamond; face: (001)-2×1)", "what_changes": "the cover", "here": "none"}, {"series": "surface segregation, as the dopant changes (crystal: diamond; face: (001)-2×1; cover: none)", "what_changes": "the dopant", "here": "P"}], "method": {"slab": "The slab has 14 atomic layers, and was built at the bulk's r²SCAN+rVV10 lattice constants. Its lowest two layers are held, as is the underside's ending of H on dimers. The top's reconstruction and cover were chosen, and weren't tested against others. The dopant was relaxed from the lattice's sites. No other form, such as an interstitial, was searched for. For this record DFT relaxed all but the 48 held atoms of the slab's 240 (PC₂₂₃H₁₆), in a periodic cell of 10.06 by 10.06 Å at 90° (1.01 nm²) that is 25 Å high.", "dft": "Plane-wave PAW DFT in our DFT code, with a cutoff of 510 eV (around which the plane waves fade out), a 2×2 mesh of k-points shifted from Γ by 0.5 and 0.5 of a step, Gaussian smearing of 0.02 eV and a dipole correction. Structures were converged on r²SCAN+rVV10's own forces, to 0.03 eV/Å unless a doubt says otherwise, by our optimiser, in which a learned potential only chooses the next point. Each energy is then a single point with a search for lower electronic states, magnetic ones included. The values in HSE06-D3(BJ), rev-vdW-DF2, RPBE and ωB97M-V are such single points on r²SCAN+rVV10's structures, and not those methods' own minima or saddles. RPBE has no dispersion term, so can put a state that dispersion binds, as it does a large adsorbed molecule, far too high.", "search": "Each slab was relaxed by DFT from the built lattice, with no search for rebuilt forms, so a lower form may exist.", "warnings": "The optimiser's points go through the program's interface for dynamics, which can warn of a trajectory's energy whenever the search jumps to an unrelated structure. A real change of electronic state at a given structure shows against its single point, and is then listed as a doubt."}, "known_errors": ["This sort of step missed our check against measurements. Against 6 measured segregation enthalpies on Si(001) and Ge(001), r²SCAN+rVV10 was off by 0.29 eV on average (53% of their mean size), and too low in 4. On the same structures the error was 0.30 eV (53%) in HSE06-D3(BJ), 0.26 eV (47%) in rev-vdW-DF2, 0.28 eV (51%) in RPBE. Of 9 differences over 0.3 eV between those cases, r²SCAN+rVV10 had the right sign in 8, and was off by 0.39 eV (72%) on average. The references are all one laboratory's, from growth that may not have reached equilibrium, and no compound was checked.", "On our structures, mostly of non-metals, VASP's single points repeated 133 of r²SCAN+rVV10's barriers to 0.008 eV on average (1% of their mean size), and 159 reaction energies to 0.012 eV (1%). A finer k-mesh moved such values by under 0.01 eV on average (under 1%), and by 0.17 eV at most.", "Segregation energies can depend more on the k-mesh than that average, where the dopant gives a carrier. A dopant can also give its carrier to the surface's own states, and its energy then needn't have levelled off by the deep reference's layer.", "Energies are electronic ones, extrapolated to no smearing, with no zero-point, thermal or entropy terms and no spin–orbit coupling. They hold for this slab and coverage, and the slab's size wasn't varied for this case."], "doubts": ["Some of these results are doubtful; see the notes after them."], "values": [{"quantity": "segregation energy to the top atomic layer"}, {"quantity": "segregation energy to the second atomic layer"}, {"quantity": "segregation energy to the third atomic layer (between the dimer rows)"}, {"quantity": "segregation energy to the third atomic layer (under a dimer row)"}, {"quantity": "segregation energy to the fourth atomic layer (between the dimer rows)"}, {"quantity": "segregation energy to the fourth atomic layer (under a dimer row)"}, {"quantity": "segregation energy to the sixth atomic layer"}], "notes": ["HSE06-D3(BJ)'s values are less sure, since the program warned of the state “P in the fourth atomic layer (between the dimer rows)”, the state “P in the sixth atomic layer” and the state “P in the ninth atomic layer” (gap may close, changed order, density in vacuum, unfinished search).", "In HSE06-D3(BJ) the total moment of the state “P in the ninth atomic layer” doesn't fit the number of electrons, since levels are partly filled over the k-points. A state with a gap may lie lower in that method.", "rev-vdW-DF2's values are less sure, since the program warned of the state “P in the second atomic layer”, the state “P in the third atomic layer (under a dimer row)”, the state “P in the fourth atomic layer (under a dimer row)” and the state “P in the ninth atomic layer” (unconfirmed state, density in vacuum).", "In rev-vdW-DF2 the atoms' moments differ much from r²SCAN+rVV10's in the state “P in the top atomic layer”, the state “P in the second atomic layer”, the state “P in the third atomic layer (between the dimer rows)”, the state “P in the third atomic layer (under a dimer row)”, the state “P in the fourth atomic layer (under a dimer row)”, the state “P in the sixth atomic layer” and the state “P in the ninth atomic layer”.", "RPBE's values are less sure, since the program warned of the state “P in the second atomic layer”, the state “P in the third atomic layer (under a dimer row)”, the state “P in the fourth atomic layer (under a dimer row)” and the state “P in the ninth atomic layer” (unconfirmed state, density in vacuum).", "In RPBE the atoms' moments differ much from r²SCAN+rVV10's in the state “P in the top atomic layer”, the state “P in the second atomic layer”, the state “P in the third atomic layer (between the dimer rows)”, the state “P in the third atomic layer (under a dimer row)”, the state “P in the fourth atomic layer (under a dimer row)” and the state “P in the ninth atomic layer”.", "In ωB97M-V the atoms' moments differ much from r²SCAN+rVV10's in the state “P in the top atomic layer”."], "states": {"about": "All of these are r²SCAN+rVV10's, unless a key names another method. An atom's number is its place in the cell, and a bonded neighbour is any atom within about 1.3 times the sum of the covalent radii, which at a saddle can be a mere contact. Atoms' moments are Hirshfeld's. A slab's gap and edges are those of the whole thin slab at its k-points, surface states and underside included, so they aren't the material's own. Those points omit Γ, so they can overstate even the slab's gap, and serve only to compare states. The dipole is the whole cell's, and is positive where its positive end is on top.", "each": [{"state": "P in the top atomic layer", "formula": "PC₂₂₃H₁₆", "forms_relaxed_by_dft": 1, "bonded_neighbours_Å": {"P6": "C26 1.85, C22 1.85, C7 1.89"}, "bader_charges_e": {"P6": 1.49}, "moments_muB": {"cell": 1.0, "C7": 0.63, "C15": 0.31, "C14": -0.31, "C5": 0.29}, "gap_eV": {"r²SCAN+rVV10": 1.97, "HSE06-D3(BJ)": 2.65}, "band_edges_from_the_vacuum_eV": {"r²SCAN+rVV10": {"highest_filled": -5.99, "lowest_empty": -4.02}, "HSE06-D3(BJ)": {"highest_filled": -6.38, "lowest_empty": -3.72}}, "dipole_e_Å": -1.35, "positions_Å": "P6 4.12 3.77 18.91; C7 5.94 3.77 18.43; C22 3.84 2.46 17.64; C26 3.84 5.08 17.64"}, {"state": "P in the second atomic layer", "formula": "PC₂₂₃H₁₆", "forms_relaxed_by_dft": 1, "bonded_neighbours_Å": {"P22": "C6 1.68, C2 1.70, C38 1.78, C39 1.79"}, "bader_charges_e": {"P22": 2.98}, "moments_muB": {"cell": 1.0, "C7": 0.39, "C12": 0.3, "C10": 0.3, "C16": 0.3}, "gap_eV": {"r²SCAN+rVV10": 0.67, "HSE06-D3(BJ)": 1.19}, "band_edges_from_the_vacuum_eV": {"r²SCAN+rVV10": {"highest_filled": -5.16, "lowest_empty": -4.49}, "HSE06-D3(BJ)": {"highest_filled": -5.37, "lowest_empty": -4.18}}, "dipole_e_Å": -1.52, "positions_Å": "C2 4.39 1.10 18.56; C6 4.36 3.95 18.62; P22 3.82 2.55 17.89; C38 2.39 2.52 16.82; C39 5.07 2.52 16.60"}, {"state": "P in the third atomic layer (between the dimer rows)", "formula": "PC₂₂₃H₁₆", "forms_relaxed_by_dft": 1, "bonded_neighbours_Å": {"P38": "C21 1.72, C22 1.72, C50 1.75, C54 1.75"}, "bader_charges_e": {"P38": 3.05}, "moments_muB": {"cell": 1.0, "C16": 0.25, "C10": 0.25, "C9": 0.24, "C15": 0.24}, "gap_eV": {"r²SCAN+rVV10": 0.1, "HSE06-D3(BJ)": 0.24}, "band_edges_from_the_vacuum_eV": {"HSE06-D3(BJ)": {"highest_filled": -4.61, "lowest_empty": -4.38}}, "dipole_e_Å": -1.67, "positions_Å": "C21 1.01 2.51 17.81; C22 4.02 2.52 17.81; P38 2.51 2.52 16.97; C50 2.52 1.16 15.86; C54 2.52 3.87 15.86"}, {"state": "P in the third atomic layer (under a dimer row)", "formula": "PC₂₂₃H₁₆", "forms_relaxed_by_dft": 1, "bonded_neighbours_Å": {"P39": "8 C at 1.70 to 2.21"}, "bader_charges_e": {"P39": 3.19}, "moments_muB": {"cell": -1.0, "C13": 0.28, "C16": -0.28, "C12": 0.28, "C9": -0.28}, "gap_eV": {"r²SCAN+rVV10": 0.64, "HSE06-D3(BJ)": 1.11}, "band_edges_from_the_vacuum_eV": {"r²SCAN+rVV10": {"highest_filled": -4.94, "lowest_empty": -4.3}, "HSE06-D3(BJ)": {"highest_filled": -5.1, "lowest_empty": -3.99}}, "dipole_e_Å": -1.61, "positions_Å": "C2 4.31 1.22 18.40; C3 5.75 1.23 18.40; C6 4.31 3.81 18.40; C7 5.75 3.81 18.40; C22 3.71 2.51 17.84; C23 6.35 2.52 17.84; P39 5.03 2.52 16.76; C51 5.03 1.16 15.71; C55 5.03 3.88 15.71"}, {"state": "P in the fourth atomic layer (between the dimer rows)", "formula": "PC₂₂₃H₁₆", "forms_relaxed_by_dft": 1, "bonded_neighbours_Å": {"P54": "C42 1.72, C38 1.72, C69 1.74, C70 1.74"}, "bader_charges_e": {"P54": 3.05}, "moments_muB": {"cell": 1.0, "C13": 0.24, "C14": 0.21, "C16": -0.18, "C15": -0.16}, "gap_eV": {"r²SCAN+rVV10": 0.09, "HSE06-D3(BJ)": 0.19}, "band_edges_from_the_vacuum_eV": {"HSE06-D3(BJ)": {"highest_filled": -4.51, "lowest_empty": -4.31}}, "dipole_e_Å": -1.82, "positions_Å": "C38 2.52 2.39 17.00; C42 2.52 5.15 17.00; P54 2.52 3.77 15.97; C69 1.17 3.77 14.86; C70 3.86 3.77 14.86"}, {"state": "P in the fourth atomic layer (under a dimer row)", "formula": "PC₂₂₃H₁₆", "forms_relaxed_by_dft": 1, "bonded_neighbours_Å": {"P55": "C39 1.68, C43 1.68, C71 1.68, C70 1.68"}, "bader_charges_e": {"P55": 3.24}, "moments_muB": {"cell": 1.0, "C13": -0.28, "C16": 0.28, "C1": 0.27, "C4": -0.27}, "gap_eV": {"r²SCAN+rVV10": 0.37, "HSE06-D3(BJ)": 0.68}, "band_edges_from_the_vacuum_eV": {"r²SCAN+rVV10": {"highest_filled": -4.8, "lowest_empty": -4.43}, "HSE06-D3(BJ)": {"highest_filled": -4.8, "lowest_empty": -4.12}}, "dipole_e_Å": -1.8, "positions_Å": "C39 5.03 2.36 16.70; C43 5.03 5.18 16.70; P55 5.03 3.77 15.79; C70 3.63 3.77 14.86; C71 6.43 3.77 14.86"}, {"state": "P in the sixth atomic layer", "formula": "PC₂₂₃H₁₆", "forms_relaxed_by_dft": 1, "bonded_neighbours_Å": {"P86": "C102 1.69, C70 1.69, C66 1.69, C103 1.71"}, "bader_charges_e": {"P86": 3.22}, "moments_muB": {"cell": 1.0, "C9": 0.24, "C1": 0.23, "C16": 0.23, "C8": 0.22}, "gap_eV": {"r²SCAN+rVV10": 0.04, "HSE06-D3(BJ)": 0.18}, "band_edges_from_the_vacuum_eV": {"HSE06-D3(BJ)": {"highest_filled": -4.46, "lowest_empty": -4.28}}, "dipole_e_Å": -2.12, "positions_Å": "C66 3.74 1.13 15.04; C70 3.74 3.90 15.04; P86 3.75 2.52 14.07; C102 2.40 2.52 13.07; C103 5.15 2.52 13.09"}, {"state": "P in the ninth atomic layer", "formula": "PC₂₂₃H₁₆", "forms_relaxed_by_dft": 1, "bonded_neighbours_Å": {"P134": "C118 1.68, C150 1.69, C154 1.69, C119 1.70"}, "bader_charges_e": {"P134": 3.22}, "moments_muB": {"cell": 1.0, "C3": 0.23, "C11": 0.23, "C14": 0.23, "C6": 0.22}, "gap_eV": {"r²SCAN+rVV10": 0.01, "HSE06-D3(BJ)": 0.0}, "dipole_e_Å": -1.85, "positions_Å": "C118 2.39 3.77 12.37; C119 5.16 3.77 12.37; P134 3.76 3.77 11.39; C150 3.76 2.40 10.41; C154 3.76 5.15 10.41"}]}, "notes_on_the_results": {"doubts": ["In at least one state a carrier lies partly on the slab's held underside, so the energies may differ from a thick crystal's.", "As DFT relaxed the state “P in the top atomic layer”, P6–C39 and P6–C43 parted.", "In the deep reference the dopant's carrier lies mostly on atoms of the surface. So that is no neutral dopant in the bulk, and each value depends on the reference's depth, through the two charges' attraction.", "The single point of the state “P in the second atomic layer” has a force of 0.11 eV/Å, where the run that made its structure had 0.03.", "The program warned of the electronic state or energy of the state “P in the second atomic layer” (unconfirmed state).", "The program warned of the electronic state or energy of the state “P in the third atomic layer (under a dimer row)” (unconfirmed state).", "The program warned of the electronic state or energy of the state “P in the fourth atomic layer (under a dimer row)” (unconfirmed state).", "The program warned of the electronic state or energy of the state “P in the ninth atomic layer” (density in vacuum)."]}, "run_times": ["r²SCAN+rVV10 relaxation in our DFT code, with the learned potential PET-MAD choosing the steps, 8 runs (240 atoms): 704 to 4,311 s each on 16 vCPUs (AMD EPYC, Intel Xeon).", "r²SCAN+rVV10 single point in our DFT code, with a search for lower electronic states, 8 runs (240 atoms): 546 to 3,272 s each on 16 vCPUs (AMD EPYC, Intel Xeon, Intel Xeon 6975P-C).", "rev-vdW-DF2 single point in our DFT code, with a search for lower electronic states, 8 runs (240 atoms): 229 to 2,677 s each on 16 vCPUs (Intel Xeon).", "RPBE single point in our DFT code, with a search for lower electronic states, 8 runs (240 atoms): 175 to 1,117 s each on 16 vCPUs (Intel Xeon).", "HSE06-D3(BJ) single point in our DFT code, with a search for lower electronic states, 8 runs (240 atoms): 43 to 580 s each on one H100.", "ωB97M-V single point in our DFT code, with a search for lower electronic states (240 atoms): 94 s on one H100."]}